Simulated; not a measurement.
{"formula": "GaPO4", "space_group": "I-4", "property": "band gap", "method": {"name": "HSE06, without phonons or spin–orbit coupling, but for the values that name the coupling", "program": "dft"}, "notes": ["Coordinates of k are in the reciprocal axes of the conventional cell."], "caution": "The crystal's structure or ground state is in some doubt; see the notes after the results.", "structure": {"cell": {"a": 4.906, "c": 7.413}, "sites": [["Ga", "2a", 0, 0, 0], ["P", "2c", 0, 0.5, 0.25], ["O", "8g", 0.1365, 0.2793, 0.1344]], "relaxed_in": "r²SCAN", "starting_structure": "a calculated one from the Alexandria database"}, "values": {"band_gap_eV": 6.82, "gap_type": "indirect", "valence_top_at": "zone-boundary point k = (0.5, 0, 0.5)", "conduction_bottom_at": "Γ", "least_direct_gap_eV": 7.1, "least_direct_gap_at": "Γ", "band_gap_with_spin_orbit_eV": 6.82}, "measured": ["Measured on GaPO4 (P3121): band gap 7.1 eV."], "ground_state": {"method": "r²SCAN", "program": "dft", "energy_above_hull_meV_per_atom": 7, "band_gap_eV": 5.57, "magnetic_order": "none"}, "notes_on_the_results": {"notes": ["Spin–orbit coupling doesn't change the gap in r²SCAN on this structure, and so is taken not to change HSE06's.", "The remaining notes are on the crystal's structure and ground state.", "The crystal lies 7 meV per atom above another structure of this formula, a measured one (COD 1518035) in space group P3_121."], "on_the_method": {"known_error": "In our tests on 19 crystals other than halides to which it gave over 6 eV, HSE06 missed the measured gap, mostly an edge of absorption, by 0.65 eV on average, and was usually too narrow."}}, "run_times": {"this_property": ["HSE06 single point (6 atoms, 4×4×4 k-mesh): 4 s on 16 vCPUs (AMD EPYC).", "r²SCAN+SOC single point with band energies (6 atoms, 5×5×5 k-mesh, with a search for the band edges over many further k-points): 5 s on 16 vCPUs (Intel Xeon).", "Together these used 2.4 vCPU-minutes.", "Of these, the runs added for a study of the band edges with spin–orbit coupling (methods run: r²SCAN+SOC) used 80 vCPU-seconds.", "A calculation may also rest on runs that weren't added for it."]}}